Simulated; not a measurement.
{"fragment": "CH3NC(CH3)NCH2", "formula": "C4H8N2", "face": "Ru(10-15)", "about": "Part of a network of reactions for the thermal atomic layer deposition of Ru on itself. The slab was cut from the crystal at rev-vdW-DF2's lattice (a = 2.711, c = 4.276 Å), and is 7.2 Å thick, with its lowest 50% of atoms held. It has narrow (0001) terraces, between steps of both close-packed sorts. In rev-vdW-DF2's tests of this slab with Cl, CO and an adatom, a finer k-mesh than the energies' moved an energy of adsorption by up to 0.01 eV (0.6%), a wider cell (where the site was the same) by 0.01 eV (0.6%), and more held layers by 0.13 eV (7.0%), where the percentages are of those energies' mean size.", "method": "Plane-wave PAW DFT. rev-vdW-DF2 made the structures and vibrations, from starts that learned potentials proposed, and r²SCAN+rVV10, optB88-vdW and RPBE are single points on those structures. optB88-vdW is close kin to rev-vdW-DF2, so their agreement shows little, and RPBE has no dispersion, so it binds large fragments too weakly. A star marks what is adsorbed. Each fragment is alone in its cell on a clean face, where a film that grows is crowded and rough. Energies are electronic, with no zero-point energy unless they say so. The slab is Ru80, with its lowest 40 atoms held, in a cell of 1.35 nm² by 25 Å, with a dipole correction. Its k-mesh is 2×2 shifted for structures and 3×3 for energies, which are extrapolated from a Gaussian smearing of 0.2 eV. Each energy had a search for lower electronic states. rev-vdW-DF2's also tested for a magnet, and the other methods have spin only where it found one. Free molecules and solids were relaxed in rev-vdW-DF2 too, in cells and meshes of their own, and each method has one cutoff for them and the slab. Atoms count as bonded within 1.22 times the sum of their covalent radii plus 0.1 Å, and hollows of different stacking aren't told apart. Wavenumbers are with the slab held still, so by the reduced mass the stretch of a bond to one of its atoms is too low, by up to about half where that atom is much the lighter.", "search": "The learned potential PET-MAD relaxed 112 starts, which were made by docking it at random sites. It then tried 96 changes to the lowest. Another learned potential relaxed 144 more starts. DFT relaxed 5 of the proposed structures.", "known_errors": ["Against 9 binding energies of H, O and small molecules on Ru, Rh and Ir, derived from measurements, the mean absolute error was 0.33 eV (29% of the mean size) in rev-vdW-DF2, 0.49 (43%) in r²SCAN+rVV10, 0.33 (29%) in optB88-vdW and 0.29 (25%) in RPBE. In rev-vdW-DF2, all of them were too strong. RPBE's error is mostly that of NH₃ and two alkanes, which it binds too weakly or not at all. In rev-vdW-DF2, 7 differences between them of over 0.2 eV (0.61 on average) were 25% off, and 100% had the right sign. So rev-vdW-DF2 missed our pass mark (0.2 eV and 25%, with differences under 50% off and 85% right in sign). Trends between faces are barely tested. No measured case had a halogen, a precursor or a large ligand, or was on Mo or a compound.", "A random 75 early fragments were searched again, about three times as hard and from another seed. In rev-vdW-DF2 that found a state over 0.1 eV lower (3% of a mean formation energy) in 6 of them, by at most 0.8 eV. The larger ones among them had had about 50 to 65 starts on PET-MAD, where later ones have 112."], "adsorption_energy_eV": {"reaction": "CH3NC(CH3)NCH2(g) → CH3NC(CH3)NCH2*", "rev-vdW-DF2": -3.74, "r²SCAN+rVV10": -4.12, "optB88-vdW": -3.71, "RPBE": -2.32, "range": "1.80 eV, 52% of their mean size (0.41 eV without RPBE)", "signs": "agree"}, "formation_energy_eV": {"reaction": "4 CH4(g) + 2 NH3(g) → CH3NC(CH3)NCH2* + 7 H2(g)", "rev-vdW-DF2": 2.4, "r²SCAN+rVV10": 2.8, "optB88-vdW": 2.32, "RPBE": 4.47, "range": "2.15 eV, 72% of their mean size (0.48 eV without RPBE)", "signs": "agree"}, "desorption": {"about": "Whole, by detailed balance with an ideal gas, assuming that every collision sticks with no barrier, on 15 sites a nm². It may react sooner. The adsorbate's atoms vibrate harmonically on a rigid slab, with imaginary modes and those under 50 cm⁻¹ raised to that, which understates the entropy of what is loosely bound.", "°C": [200, 300, 400], "rev-vdW-DF2_zero_point_change_on_adsorbing_eV": 0.03, "free_energy_of_adsorption_at_10_Pa_eV": {"rev-vdW-DF2": [-2.29, -1.99, -1.7], "r²SCAN+rVV10": [-2.67, -2.38, -2.08], "optB88-vdW": [-2.26, -1.96, -1.67], "RPBE": [-0.87, -0.57, -0.28]}, "log10_rate_constant_per_s": {"rev-vdW-DF2": [-20.5, -13.6, -8.9], "r²SCAN+rVV10": [-24.5, -17.0, -11.7], "optB88-vdW": [-20.1, -13.4, -8.6], "RPBE": [-5.3, -1.1, 1.8], "range": [19.2, 15.9, 13.5], "range_without_RPBE": [4.4, 3.6, 3.1]}}, "in_rev-vdW-DF2": {"bonded": "C to 1 Ru; N to 1 Ru (×2)", "bonds_to_the_slab_Å": {"C1–Ru(s)": [2.25], "N4–Ru(s)": [1.92], "N10–Ru(s)": [2.07]}, "own_bonds_Å": {"C1–N4": 1.44, "N4–C5": 1.34, "C5–C6": 1.5, "C5–N10": 1.34, "N10–C11": 1.47}, "bader_charge_e": -0.49, "bader_charges_e": {"C1": 0.14, "N4": -1.14, "C5": 1.02, "C6": 0.02, "N10": -1.07, "C11": 0.32}, "work_function_eV": {"clean": 4.87, "with_it": 4.16}, "d_band_centre_of_the_bonded_atoms_when_clean_eV": -1.32, "largest_move_of_a_slab_atom_Å": 0.13, "wavenumbers_cm-1": "48 89 105 110 124 177 209 218 286 323 363 401 513 523 550 666 815 919 987 1002 1029 1065 1109 1122 1146 1341 1361 1380 1390 1402 1409 1425 1435 1454 2890 2898 2945 2951 2968 2980 3000 3055", "poses_and_their_eV_above_it_on_the_structures_mesh": [["C to 1 Ru; N to 1 Ru (×2)", 0.0], ["C to 1 Ru; N to 2 Ru; N to 1 Ru", 0.33], ["C to 1 Ru (×2); N to 2 Ru (×2)", 0.38], ["C to 2 Ru; N to 1 Ru (×2)", 0.39]], "structure_Å": "C1 0.00 0.00 1.70; H2 -1.07 0.23 1.79; H3 0.61 0.48 2.48; N4 0.29 -1.40 1.58; C5 -0.17 -2.50 2.20; C6 -1.09 -2.36 3.37; H7 -1.26 -1.30 3.61; H8 -0.70 -2.87 4.26; H9 -2.07 -2.82 3.13; N10 0.22 -3.69 1.73; C11 -0.30 -4.88 2.41; H12 0.17 -5.78 1.98; H13 -0.07 -4.86 3.49; H14 -1.39 -4.98 2.27; Ru(s) 0.65 1.24 -0.06; Ru(s) 1.07 -1.37 -0.18; Ru(s) 1.20 -4.03 -0.07"}, "run_times": ["a search for a fragment's poses with the learned potential PET-MAD (94 atoms): 894 s on 16 vCPUs (AMD EPYC).", "relaxations with a learned potential, and not DFT (94 atoms): 23 s on one shared H100.", "rev-vdW-DF2 relaxation of a slab, 6 runs (80 to 94 atoms): 45 to 499 s each on 16 vCPUs (AMD EPYC, Intel Xeon).", "rev-vdW-DF2 single point on a slab, with a search for lower electronic states, 3 runs (80 to 94 atoms): 31 to 614 s each on 16 vCPUs (AMD EPYC, Intel Xeon).", "r²SCAN+rVV10 single point on a slab, with a search for lower electronic states, 2 runs (80 to 94 atoms): 170 to 700 s each on 16 vCPUs (AMD EPYC, Intel Xeon).", "optB88-vdW single point on a slab, with a search for lower electronic states, 2 runs (80 to 94 atoms): 45 to 126 s each on 16 vCPUs (AMD EPYC, Intel Xeon).", "RPBE single point on a slab, with a search for lower electronic states, 2 runs (80 to 94 atoms): 39 to 63 s each on 16 vCPUs (AMD EPYC).", "rev-vdW-DF2 force constants of an adsorbate by finite differences in the DFT code, 3 runs (94 atoms): 770 to 1,909 s each on 16 vCPUs (AMD EPYC, Intel Xeon)."]}